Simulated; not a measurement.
{"formula": "SiC", "crystal": "4H-SiC", "space_group": "P6_3mc", "property": "how much a point defect lowers the lattice thermal conductivity", "of": {"defect": "Zn between the atoms", "charge": 2, "unpaired_electrons": 0, "masses_amu": {"Zn": 65.4}, "1e20_per_cm3_as_percent_of_the_atoms": 0.1}, "series": ["Defects between the atoms in 4H-SiC, at a charge of +2, as scatterers of heat", "Zn between the atoms in 4H-SiC, at each charge, as a scatterer of heat", "Zn between the atoms in different crystals, at a charge of +2, as a scatterer of heat"], "method": {"programs": "VASP 6.6.1 for the forces, phono3py 4.13 for three-phonon scattering and the Boltzmann equation, FourPhonon 1.3 for four-phonon scattering, and our own scripts for the sum over the three lowest branches, isotope scattering (by Tamura's formula), relaxations, force constants and T-matrix", "steps": ["The defect's spin and starting structure were taken from a separate search of ours in VASP, among several structures.", "It was relaxed in r²SCAN in supercells of 72 and 256 sites, and from r²SCAN's structure in HSE06 and in PBEsol in 72, each at that method's own lattice constants, in a uniform background charge. Since one k-point can distort a defect in the small supercell, r²SCAN relaxed it there with 3 symmetric ones, and the force that one alone then leaves was taken out of the other two methods' relaxations. Its distances and stretching constants are given for the large supercell in r²SCAN, and for the small one in the other two.", "In each of those, force constants were calculated for the guest and its first neighbours, and for any far-moved or spin-bearing atoms and their neighbours, by moves of ±0.02 Å, with symmetry used for equivalent atoms. HSE06 and PBEsol take the change from the small supercell to the large one from r²SCAN. Further out, to about 8 Å, the change in the force constants comes from the defect's strain and the pure crystal's third-order constants.", "Each phonon's rate of scattering is the T-matrix's, which holds to all orders for one defect in an endless crystal (after Mingo and others, 2010). It's averaged over the defect's orientations, multiplied by the concentration, and added to the phonon's other rates. A rate that is given for a frequency is a weighted mean over the phonons within about 12% of it, each scaled to it as the fourth power (or within about 20% and as the square, for the pure crystal's). So near a sharp resonance it can be far from the rate at that very frequency. Mass and bonds interfere, so their separate parts don't add up to the whole. A resonance here is a frequency at which one scattering channel's phase shift rises through an odd multiple of π/2, where that channel scatters as strongly as it can. It may be sharp or very broad, and is counted only if the shift goes on by at least 0.1π before it falls back. The shifts are found with the crystal's spectrum smoothed over about 0.2% of its highest frequency, so a resonance that needs a sharper feature of that spectrum, such as a flat band's edge, isn't counted. In 200 tests on coarser grids of frequencies and wavevectors, 96% gave the same result within 3%. In the others the lowest resonance moved by up to 60%, or was found on only one grid.", "The pure crystal was relaxed in each method, at 0 K and with no thermal expansion. HSE06's was relaxed in r²SCAN with the hybrid's change in the forces and stress added, as found in a supercell of 72 atoms.", "Its harmonic force constants come from moving each atom by ±0.02 Å, in r²SCAN in a supercell of 256 atoms. HSE06's and PBEsol's are those, plus the method's own difference from r²SCAN in 72 atoms. Each supercell has one k-point, away from Γ, and a cutoff of 420 eV. The dipoles' long-range part has VASP's Born charges in PBEsol, and the electronic permittivity in r²SCAN from our DFT code. It's multiplied by 1.02 in HSE06 and 0.92 in PBEsol, as fitted to their distant force constants.", "Its third- and fourth-order constants were fitted to the forces in small, randomly shaken supercells, in r²SCAN and in PBEsol. HSE06 has no fit of its own. It takes r²SCAN's, with the third order multiplied by 1.03, the ratio of the two methods' cubic forces in one shaken supercell.", "The conductivity is the lattice's alone, with three-phonon, four-phonon and natural isotope scattering, and is a mean over directions unless one is named. Relaxation times were summed over a mesh of 3,703 wavevectors, except in the three lowest branches, which our own script summed over 6,000 distinct ones that crowd towards Γ. There the three- and four-phonon rates are interpolated, with the three-phonon ones near Γ calculated on meshes two and four times as fine. For longer waves than were calculated, both are taken to fall as the square of the frequency. What the full solution of the Boltzmann equation adds to the relaxation times' result was taken from a mesh of 1,125 wavevectors, and the tunnelling between branches was added."], "known_error": "This method missed our pass mark against measurements at 300 K. For 11 impurities that give few free carriers, r²SCAN's added thermal resistivity is typically off by a factor of 1.6, either way, where the mark was 1.5. The worst three are off by 2.5 to 3, and the conductivity itself typically by 22%. Of 21 pairs of their samples that differ clearly, 15 are in the right order. A twelfth impurity gave no result. No interstitial is in that check. It's much worse for dopants that give free carriers. For five in Si, 3C-SiC and GaN, the measured added resistivity is typically four times r²SCAN's, and can be far more, probably because the carriers' own scattering is left out. So these values aren't those of a crystal with that many free carriers. The change in the force constants is cut off beyond the nearest atoms, in every method alike. Against r²SCAN's own forces for a frozen sound wave, on ten dopants, that put the bonds' part of the scattering off by about 10% in the middle of the acoustic band, and by a typical factor of 1.5 (2.7 at worst) at the lowest frequencies tested, either way. Against published calculations of 12 defects, r²SCAN's added resistivity is within 40% for nine. For three shallow dopants it's about two to four times smaller than theirs, which we haven't explained."}, "results": {"r²SCAN": {"mean_conductivity_at_300_K_without_free_carriers_W_per_m_K": {"pure": 412, "1e17 per cm³": 410, "1e18 per cm³": 392, "1e19 per cm³": 310, "1e20 per cm³": 161, "1e21 per cm³": 56.4}, "defects_per_cm3_that_lower_it_by": {"a tenth": 2.4e+18, "half": 5.1e+19}, "with_1e20_defects_per_cm3": {"fall_at_300_K_percent": 61, "added_thermal_resistivity_at_300_K_m_K_per_kW": 3.8, "conductivity_at_300_K_with_part_of_the_scattering_W_per_m_K": {"the change of the bonds alone, as if the guest had no mass": 259}, "other_conductivities_W_per_m_K": {"across c, at 300 K": {"pure": 438, "with_defects": 165}, "along c, at 300 K": {"pure": 360, "with_defects": 154}, "at 200 K": {"pure": 898, "with_defects": 262}, "at 400 K": {"pure": 260, "with_defects": 120}, "at 600 K": {"pure": 150, "with_defects": 83.7}, "with boundaries that limit free paths to 20 nm, at 300 K": {"pure": 32.1, "with_defects": 23.2}, "with boundaries that limit free paths to 100 nm, at 300 K": {"pure": 93.8, "with_defects": 46.8}, "with boundaries that limit free paths to 1000 nm, at 300 K": {"pure": 233, "with_defects": 80.3}}, "below_which_half_of_the_heat_is_carried_by_relaxation_times_at_300_K": {"frequency_THz": {"pure": 5.1}, "free_path_nm": {"pure": 700}}, "mean_scattering_rates_of_phonons_at_300_K_per_ns": {"2 THz": {"by_the_defects": 0.59, "by_their_bonds_alone": 0.082, "in_the_pure_crystal": 1.9}, "3 THz": {"by_the_defects": 4.5, "by_their_bonds_alone": 0.47, "in_the_pure_crystal": 6.6}, "4 THz": {"by_the_defects": 34, "by_their_bonds_alone": 1.8, "in_the_pure_crystal": 6.6}, "6 THz": {"by_the_defects": 270, "by_their_bonds_alone": 14, "in_the_pure_crystal": 22}, "8 THz": {"by_the_defects": 92, "by_their_bonds_alone": 89, "in_the_pure_crystal": 30}, "12 THz": {"by_the_defects": 130, "by_their_bonds_alone": 170, "in_the_pure_crystal": 100}}}, "lowest_resonance": {"frequency_THz": 5.3}, "the_guest's_neighbours": [{"to": "4 C", "distance_Å": 1.95, "stretching_constant_eV_per_Å2": 11.2}, {"to": "6 Si", "distance_Å": 2.35, "stretching_constant_eV_per_Å2": 7.6}], "principal_stiffnesses_against_moving_that_atom_alone_eV_per_Å2": {"Zn": [21.1, 21.1, 21.2]}}, "HSE06": {"mean_conductivity_at_300_K_without_free_carriers_W_per_m_K": {"pure": 454, "1e17 per cm³": 451, "1e18 per cm³": 429, "1e19 per cm³": 332, "1e20 per cm³": 169, "1e21 per cm³": 58.6}, "defects_per_cm3_that_lower_it_by": {"a tenth": 2.1e+18, "half": 4.4e+19}, "with_1e20_defects_per_cm3": {"fall_at_300_K_percent": 63, "added_thermal_resistivity_at_300_K_m_K_per_kW": 3.7, "conductivity_at_300_K_with_part_of_the_scattering_W_per_m_K": {"the change of the bonds alone, as if the guest had no mass": 281}, "other_conductivities_W_per_m_K": {"across c, at 300 K": {"pure": 482, "with_defects": 172}, "along c, at 300 K": {"pure": 396, "with_defects": 161}, "at 200 K": {"pure": 973, "with_defects": 271}, "at 400 K": {"pure": 287, "with_defects": 126}, "at 600 K": {"pure": 165, "with_defects": 88.1}, "with boundaries that limit free paths to 20 nm, at 300 K": {"pure": 33.0, "with_defects": 23.6}, "with boundaries that limit free paths to 100 nm, at 300 K": {"pure": 98.2, "with_defects": 47.3}, "with boundaries that limit free paths to 1000 nm, at 300 K": {"pure": 251, "with_defects": 81.7}}, "below_which_half_of_the_heat_is_carried_by_relaxation_times_at_300_K": {"frequency_THz": {"pure": 5.1}, "free_path_nm": {"pure": 820}}, "mean_scattering_rates_of_phonons_at_300_K_per_ns": {"2 THz": {"by_the_defects": 0.58, "by_their_bonds_alone": 0.078, "in_the_pure_crystal": 1.8}, "3 THz": {"by_the_defects": 4.4, "by_their_bonds_alone": 0.45, "in_the_pure_crystal": 6.0}, "4 THz": {"by_the_defects": 30, "by_their_bonds_alone": 1.7, "in_the_pure_crystal": 5.9}, "6 THz": {"by_the_defects": 310, "by_their_bonds_alone": 14, "in_the_pure_crystal": 20}, "8 THz": {"by_the_defects": 100, "by_their_bonds_alone": 91, "in_the_pure_crystal": 30}, "12 THz": {"by_the_defects": 140, "by_their_bonds_alone": 170, "in_the_pure_crystal": 91}}}, "lowest_resonance": {"frequency_THz": 5.5}, "the_guest's_neighbours": [{"to": "4 C", "distance_Å": 1.94, "stretching_constant_eV_per_Å2": 11.6}, {"to": "6 Si", "distance_Å": 2.34, "stretching_constant_eV_per_Å2": 8.1}], "principal_stiffnesses_against_moving_that_atom_alone_eV_per_Å2": {"Zn": [21.9, 21.9, 22.3]}}, "PBEsol": {"mean_conductivity_at_300_K_without_free_carriers_W_per_m_K": {"pure": 415, "1e17 per cm³": 412, "1e18 per cm³": 390, "1e19 per cm³": 300, "1e20 per cm³": 154, "1e21 per cm³": 54.6}, "defects_per_cm3_that_lower_it_by": {"a tenth": 1.9e+18, "half": 4.3e+19}, "with_1e20_defects_per_cm3": {"fall_at_300_K_percent": 63, "added_thermal_resistivity_at_300_K_m_K_per_kW": 4.1, "conductivity_at_300_K_with_part_of_the_scattering_W_per_m_K": {"the change of the bonds alone, as if the guest had no mass": 261}, "other_conductivities_W_per_m_K": {"across c, at 300 K": {"pure": 440, "with_defects": 158}, "along c, at 300 K": {"pure": 363, "with_defects": 148}, "at 200 K": {"pure": 888, "with_defects": 248}, "at 400 K": {"pure": 262, "with_defects": 115}, "at 600 K": {"pure": 151, "with_defects": 80.3}, "with boundaries that limit free paths to 20 nm, at 300 K": {"pure": 31.6, "with_defects": 22.7}, "with boundaries that limit free paths to 100 nm, at 300 K": {"pure": 92.0, "with_defects": 45.1}, "with boundaries that limit free paths to 1000 nm, at 300 K": {"pure": 230, "with_defects": 77.0}}, "below_which_half_of_the_heat_is_carried_by_relaxation_times_at_300_K": {"frequency_THz": {"pure": 4.9}, "free_path_nm": {"pure": 850}}, "mean_scattering_rates_of_phonons_at_300_K_per_ns": {"2 THz": {"by_the_defects": 0.68, "by_their_bonds_alone": 0.087, "in_the_pure_crystal": 2.2}, "3 THz": {"by_the_defects": 5.5, "by_their_bonds_alone": 0.5, "in_the_pure_crystal": 6.0}, "4 THz": {"by_the_defects": 45, "by_their_bonds_alone": 1.9, "in_the_pure_crystal": 5.8}, "6 THz": {"by_the_defects": 210, "by_their_bonds_alone": 17, "in_the_pure_crystal": 23}, "8 THz": {"by_the_defects": 110, "by_their_bonds_alone": 110, "in_the_pure_crystal": 35}, "12 THz": {"by_the_defects": 130, "by_their_bonds_alone": 160, "in_the_pure_crystal": 100}}}, "lowest_resonance": {"frequency_THz": 5.2}, "the_guest's_neighbours": [{"to": "4 C", "distance_Å": 1.95, "stretching_constant_eV_per_Å2": 10.8}, {"to": "6 Si", "distance_Å": 2.34, "stretching_constant_eV_per_Å2": 7.6}], "principal_stiffnesses_against_moving_that_atom_alone_eV_per_Å2": {"Zn": [20.3, 20.3, 20.6]}}}, "agreement": "At 300 K, 1e20 of these defects per cm³ lower the mean conductivity by 61% in r²SCAN, 63% in HSE06 and 63% in PBEsol. So the methods agree closely on the added resistivity, whose largest value is 1.09 times the smallest. The lowest resonance is at 5.3 THz in r²SCAN, 5.5 THz in HSE06 and 5.2 THz in PBEsol.", "structure": {"host": {"cell_in_Å": {"r²SCAN": {"a": 3.076, "c": 10.071}, "HSE06": {"a": 3.069, "c": 10.048}, "PBEsol": {"a": 3.079, "c": 10.08}}, "sites_in_r²SCAN": [["Si", "2a", 0.0, 0.0, 0.0], ["Si", "2b", 0.3333, 0.6667, 0.25], ["C", "2a", 0.0, 0.0, 0.1874], ["C", "2b", 0.3333, 0.6667, 0.4381]], "starting_structure": "a calculated one from the Alexandria database"}, "the_guest's_place_in_r²SCAN_as_fractions_of_the_cell": [0.668, 0.334, 0.125], "nearby_atoms_in_r²SCAN_in_Å_from_the_guest_with_x_along_a_and_y_in_the_plane_of_a_and_b": [["Zn", 0.0, 0.0, 0.0], ["C", -1.59, -0.92, 0.65], ["C", 0.0, 0.0, -1.95], ["C", 1.59, -0.92, 0.65], ["C", -0.01, 1.84, 0.65], ["Si", -1.65, -0.96, -1.37], ["Si", -1.66, 0.96, 1.37], ["Si", 0.0, -1.91, 1.37], ["Si", 1.65, -0.96, -1.37], ["Si", 1.65, 0.95, 1.37], ["Si", -0.01, 1.91, -1.37]]}, "notes": {"on all the methods": ["These values are for this defect alone, spread at random, with no clusters or precipitates. The higher concentrations may be far more than the crystal can dissolve.", "A charged defect comes with free carriers or with other defects that balance its charge, and their own scattering is left out, as is any heat that carriers conduct. For a shallow dopant, the free carriers can scatter more than the dopant does.", "The charge's pull on the ions is included only within the supercell. In 16 tests in r²SCAN, carrying it on to 11 Å by Coulomb's law typically raised the added resistivity by about 10% (from −4 to +21%), so it's probably a little low here, unless other charges screen that pull. The rates at the lowest frequencies typically rose by half, and at most nearly threefold, while some others fell. In 56 more tests it moved the lowest resonance by over 10% in about a tenth, and at most by a factor of two.", "Spin–orbit coupling is left out.", "In r²SCAN, the added resistivity at 1e20 per cm³ changes by 3.3% without the finest mesh of wavevectors, by relaxation times.", "The pure crystal's own force constants and scattering rates were calculated once beforehand, in 392 core-hours, which the runs below leave out.", "VASP prints its BRMIX warning once in a charged cell's first, rough run, since that starts from neutral atoms' density. That one is harmless."]}, "run_times": ["r²SCAN relaxation in VASP, 2 runs (73 to 257 atoms): 562 to 2,745 s each on 32 vCPUs (AMD EPYC).", "r²SCAN relaxation in VASP (73 atoms): 274 s on 16 vCPUs (AMD EPYC).", "r²SCAN force constants in VASP (73 atoms): 937 s on 16 vCPUs (AMD EPYC).", "the change in the force constants, and the supercell's stability, 4 runs: 2 s each on 4 vCPUs (AMD EPYC).", "r²SCAN force constants in VASP, 5 runs (257 atoms): 1,696 to 2,362 s each on 32 vCPUs (AMD EPYC, Intel Xeon).", "the T-matrix, and the Boltzmann equation in phono3py, 3 runs: 251 to 313 s each on 16 vCPUs (AMD EPYC, Intel Xeon).", "the scattering's phase shifts, for any resonances, 3 runs: 57 to 89 s each on 16 vCPUs (AMD EPYC).", "HSE06 relaxation in VASP (73 atoms): 253 s on 16 vCPUs (AMD EPYC).", "HSE06 force constants in VASP (73 atoms): 1,959 s on 16 vCPUs (AMD EPYC).", "PBEsol relaxation in VASP (73 atoms): 105 s on 16 vCPUs (AMD EPYC).", "PBEsol force constants in VASP (73 atoms): 495 s on 16 vCPUs (AMD EPYC)."]}